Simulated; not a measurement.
{"formula": "Pd2Au6Al", "space_group": "C2/m", "property": "Mössbauer parameters", "of": {"nucleus": "197Au"}, "method": {"name": "r²SCAN", "program": "dft", "known_error": "Those of linear gold(I) were 11 to 38% too small, and those of square-planar gold(III) up to 1.9 mm/s off, most of all where the measured one is near zero."}, "notes": ["Spin–orbit coupling is left out, which can move the gradients at and beside Au. In our tests it moved some heavy elements' by next to nothing, and Bi's in Bi₂Se₃ by over half.", "Where the asymmetry is near 1, the signs and Vzz's axis say little."], "caution": "Some of these results are doubtful; see the notes after them.", "values": {"sites": {"Au1": {"isomer_shift_mm_per_s": null, "quadrupole_splitting_mm_per_s": 0.48, "Vzz_1e21_V_per_m2": 4.48, "asymmetry": 0.24, "Vzz_axis": "at 89° to its shortest bond (to Pd)"}, "Au2": {"isomer_shift_mm_per_s": null, "quadrupole_splitting_mm_per_s": -0.26, "Vzz_1e21_V_per_m2": -2.13, "asymmetry": 0.91, "Vzz_axis": "at 33° to its shortest bond (to Pd)"}, "Au3": {"isomer_shift_mm_per_s": null, "quadrupole_splitting_mm_per_s": -0.91, "Vzz_1e21_V_per_m2": -8.56, "asymmetry": 0.19, "Vzz_axis": "along c"}}}, "structure": {"cell": {"a": 14.281, "b": 2.955, "c": 7.159, "beta": 99.77}, "sites": [["Pd", "4i", 0.4523, 0, 0.7164], ["Au", "4i", 0.1049, 0, 0.6257], ["Au", "4i", 0.2211, 0, 0.3239], ["Au", "4i", 0.3437, 0, 0.0222], ["Al", "2a", 0, 0, 0]], "relaxed_in": "r²SCAN", "starting_structure": "a calculated one from the Alexandria database"}, "ground_state": {"method": "r²SCAN", "program": "dft", "energy_above_hull_meV_per_atom": 49, "magnetic_order": "none"}, "notes_on_the_results": {"notes": ["The parameters are for atoms at rest. Velocities are for the γ ray of 77.3 keV. The splitting has the sign of eQVzz, for the ground level's tabulated quadrupole moment Q of +547 mb (Stone, IAEA, INDC(NDS)-0833, 2021). A site's number counts its element's sites in the structure's order.", "At Au1 the isomer shift comes out as −0.11 mm/s.", "At Au1, a coarser mesh of k-points changes the quadrupole splitting by 0.04 mm/s.", "At Au2 the isomer shift comes out as −0.74 mm/s.", "At Au2, a coarser mesh of k-points changes the quadrupole splitting by 0.03 mm/s.", "At Au3 the isomer shift comes out as +0.24 mm/s.", "By Löwdin's projections in the DFT code, Au1's d orbitals hold 9.76 electrons, and dxy + dx²−y² − (dxz + dyz)/2 − dz² is −0.01, with z along the axis of Vzz; Au2's d orbitals hold 9.77 electrons, and dxy + dx²−y² − (dxz + dyz)/2 − dz² is +0.01, with z along the axis of Vzz; Au3's d orbitals hold 9.72 electrons, and dxy + dx²−y² − (dxz + dyz)/2 − dz² is −0.03, with z along the axis of Vzz. These counts move charge from anions to cations, so they compare only between sites with like neighbours, and to about 0.03 electron. A positive imbalance makes Vzz more positive, but uneven p orbitals, which aren't counted, often outweigh it.", "The isomer shift is against a source in Pt, from the density at the nucleus by a straight line that is fitted to the measured shifts of 12 sites. It misses those by nearly a fifth of their range, so the shift isn't given as a value."]}, "run_times": {"this_property": ["r²SCAN single point with electric field gradients (9 atoms, 3,000 k-points): 1.7 min on 16 vCPUs (Intel Xeon).", "r²SCAN single point with electric field gradients on a coarser k-mesh as a check (9 atoms, 1,470 k-points): 39 s on 16 vCPUs (Intel Xeon).", "r²SCAN single point (9 atoms, 648 k-points): 18 s on 16 vCPUs (AMD EPYC).", "Together these used 42 vCPU-minutes."]}}